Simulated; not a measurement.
{"formula": "Ba2Pt6GeSb", "space_group": "R-3m", "property": "optical response and colour of a metal", "method": {"name": "r²SCAN", "program": "dft", "known_error": "In our tests on 21 metals, its reflectance near 633 nm missed the measured one by 4 percentage points in the median, but by 19 to 28 in copper, TiN and AuAl₂, and in an earlier test by 38 in VN."}, "notes": ["The spectrum is that of independent particles, without local fields or spin–orbit coupling. The free electrons' damping isn't calculated, but taken as 0.1 eV. The transitions between bands are smeared by 0.1 eV, and their lifetimes, which would smooth peaks and dips, are left out.", "A reflectance is a flat surface's at normal incidence, and the colour is that of its mirror reflection in daylight. They and ε are means over polarisations. The film is free-standing and has that mean ε, and the sunlight is AM1.5G. The sphere is far smaller than the wavelength, and a value for a range is a mean over photon energy.", "The lowest plasmon is taken as the first energy at which ε₁ rises through zero with an ε₂ under 2, or under 5 if that zero is sharp. The strongest peak of energy loss can lie far higher. Over 8 eV ε₁ often grazes zero, so the plasmon can be many eV wide, and another zero could have counted. Its energy hasn't been tested against measurement."], "values": {"unscreened_plasma_energy_of_free_electrons_eV": 3.39, "least_unscreened_plasma_energy_over_polarisations_eV": 2.13, "polarisation_of_plasmon_and_onset": "across c", "lowest_plasmon_eV": 10.62, "interband_onset_eV": null, "reflectance_percent": {"450 nm": 49, "550 nm": 47, "633 nm": 47, "650 nm": 47}, "permittivity_at_633_nm": {"ε1": 2.6, "ε2": 15}, "interband_ε2": {"0.5 eV": 57, "0.75 eV": 36, "1 eV": 20, "1.25 eV": 15, "1.5 eV": 15, "2 eV": 14, "3 eV": 12, "5 eV": 5.7}, "colour_CIELAB": {"L*": 74, "a*": 0, "b*": -1, "C*": 1}, "sunlight_absorbed_by_an_opaque_piece_percent": 48, "daylight_through_a_10_nm_film_percent": 30, "width_of_hyperbolic_range_eV": 0.0, "absorption_of_a_small_sphere_in_water_um2_per_um3": {"400 to 700 nm": 17, "700 to 1350 nm": 6.8}, "mean_interband_ε2_from_800_to_2500_nm": 25}, "structure": {"cell": {"a": 6.918, "c": 16.768}, "sites": [["Ba", "6c", 0, 0, 0.2845], ["Pt", "18h", 0.1312, 0.8688, 0.1152], ["Ge", "3a", 0, 0, 0], ["Sb", "3b", 0, 0, 0.5]], "relaxed_in": "r²SCAN", "starting_structure": "a calculated one from the Alexandria database"}, "ground_state": {"method": "r²SCAN", "program": "dft", "energy_above_hull_meV_per_atom": 86, "magnetic_order": "none"}, "notes_on_the_results": {"notes": ["The free electrons' plasma energy is 3.39 eV (3.9 across c and 2.1 along c). The plasmon is given for light polarised across c, where the crystal conducts best. That polarisation's ε₁ first rises through zero at 1.81 eV, but with an ε₂ of 15 that is too damped to count as a plasmon. The lowest zero that is sharp, or has little loss, is the plasmon at 10.62 eV.", "For light polarised across c, the ε₂ of the transitions between bands is already over 1 at 0.3 eV, the lowest energy that is looked at, so no onset is given. A clear window, in which it stays under 1 just above the plasmon, is looked for only where the plasmon lies under 5 eV.", "At 633 nm, depending on the polarisation, it reflects 47% across c and 45% along c, a contrast of 2 points.", "The absorption of a small sphere of it in water has no strong, clear peak between 0.5 and 5 eV, but rises to 59 μm² per μm³ by 5 eV. The sphere's plasmon needs ε₁ near −3.5 and a small ε₂.", "From 0.34 eV to 1.81 eV, ε₁ is negative for one polarisation and positive for another, and that is the widest of several such stretches. But to count as hyperbolic it has to be larger in size than ε₂ in both, and no such range is 0.05 eV wide. Within that stretch it comes nearest at 1.00 eV, where ε is −18 + 26i across c and 7.8 + 11i along c."]}, "run_times": {"this_property": ["r²SCAN single point with independent-particle optics (10 atoms, 7×7×7 k-mesh, 186 bands, k·p interpolation between the k-points): 3.4 min on 4 vCPUs (Intel Xeon)."]}}